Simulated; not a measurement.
{"material": "amorphous Si₈₃Li₁₇ oxide", "nominal_atomic_percent": {"Li": 6.19, "O": 63.57, "Si": 30.24}, "how_its_cells_were_made": "The learned potential PET-MAD-S 1.6 cooled 6 melts of about 99 atoms (starting temperature 4400 to 4500 K) at 120 K/ps, with its pressure corrected to DFT's, to 45% of their starting temperature, and then to 300 K in a few ps. VASP, in r²SCAN+rVV10 without spin, then relaxed each glass's atoms and volume at 0 K. Springs kept the hot anions from pairing. So fast a quench leaves more disorder than a real glass has, and the composition may really crystallise or unmix.", "cell": "Number 3 of 6. One cell's values scatter about the glass's.", "atoms_in_the_cell": {"Li": 6, "O": 63, "Si": 30}, "structure": {"method": "A learned potential's quench, last relaxed in r²SCAN+rVV10 by our DFT code.", "cubic_cell_side_angstrom": 11.207, "positions_angstrom": {"Li": [[8.76, 2.28, 5.21], [7.2, 0.32, 7.03], [6.67, 1.51, 3.68], [9.55, 0.84, 8.99], [8.26, 2.6, 1.94], [8.27, 6.78, 9.52]], "O": [[10.27, 6.83, 2.47], [0.5, 1.15, 4.42], [3.82, 5.76, 2.11], [1.89, 9.83, 6.59], [4.6, 6.63, 4.48], [11.04, 6.9, 10.85], [2.86, 4.15, 8.61], [0.64, 5.33, 1.35], [0.65, 9.73, 4.26], [0.73, 10.91, 10.96], [4.71, 2.88, 6.29], [0.16, 1.79, 9.39], [7.86, 3.0, 3.7], [4.22, 10.44, 7.71], [7.02, 1.25, 1.75], [9.95, 5.88, 6.11], [8.11, 5.2, 8.79], [1.94, 0.05, 8.71], [4.38, 3.48, 10.71], [11.06, 8.76, 1.19], [10.89, 2.94, 0.41], [1.54, 6.39, 8.68], [6.96, 2.91, 7.93], [11.08, 4.56, 9.55], [2.47, 1.71, 10.66], [3.65, 2.06, 1.73], [10.27, 6.9, 8.49], [9.41, 10.54, 0.09], [10.86, 3.54, 4.98], [2.86, 1.04, 6.43], [1.82, 7.41, 1.5], [2.35, 3.02, 4.91], [4.02, 7.52, 0.15], [5.89, 4.71, 3.29], [4.29, 1.34, 4.17], [11.01, 11.16, 2.19], [4.52, 8.1, 6.58], [0.91, 3.07, 2.71], [5.06, 1.02, 11.01], [9.08, 2.8, 9.55], [5.09, 8.39, 9.13], [2.65, 5.38, 11.0], [4.9, 10.99, 2.09], [3.09, 5.86, 6.57], [6.04, 7.18, 2.3], [8.71, 8.21, 7.05], [2.37, 0.02, 2.92], [9.43, 3.49, 7.1], [6.85, 4.28, 5.73], [9.74, 4.17, 2.29], [8.09, 8.43, 1.02], [11.21, 8.12, 6.25], [6.73, 10.38, 0.06], [2.34, 7.83, 5.03], [6.52, 6.98, 10.83], [8.78, 10.86, 7.87], [8.11, 5.85, 1.3], [8.29, 5.63, 3.91], [6.61, 9.6, 7.44], [0.82, 4.51, 7.0], [6.97, 1.57, 5.72], [8.17, 8.89, 9.58], [4.7, 5.79, 9.43]], "Si": [[3.01, 6.5, 0.93], [3.79, 0.77, 2.72], [3.64, 7.1, 5.67], [7.14, 7.12, 1.12], [3.58, 2.09, 5.45], [5.1, 9.09, 7.7], [5.08, 6.08, 3.05], [6.01, 0.34, 0.96], [0.12, 6.17, 9.48], [7.24, 4.39, 4.15], [9.16, 5.67, 2.54], [0.22, 7.09, 1.26], [0.88, 2.72, 4.28], [2.73, 10.95, 7.36], [8.11, 9.59, 11.09], [3.89, 2.07, 0.12], [10.87, 10.27, 0.82], [10.03, 7.27, 6.94], [8.31, 3.74, 8.37], [0.02, 3.93, 1.67], [10.61, 3.1, 10.04], [6.34, 2.88, 6.41], [1.21, 8.87, 5.51], [3.65, 4.67, 9.94], [8.16, 9.41, 8.0], [10.56, 4.4, 6.34], [0.83, 11.1, 3.43], [5.05, 7.18, 10.17], [2.1, 5.23, 7.67], [1.35, 0.8, 9.97]]}}, "density": {"method": "The volume that VASP's r²SCAN+rVV10 gave after the learned potential's quench.", "known_error": "It was 4% from the measured density (root mean square) in 45 oxide glasses and dense films.", "g_per_cm3": 2.23}, "thermal_conductivity": {"method": "Calculated by the harmonic theory of Allen and Feldman, in r²SCAN+rVV10 without spin, by our plane-wave PAW DFT code. That relaxed the cell's atoms again at its volume, to 0.003 eV/Å, and found its force constants by perturbation theory, at 500 eV and Γ. They were interpolated to 4×4×4 wavevectors, with the long-ranged forces of the Born charges. A mode's diffusivity sums its couplings to the others by the heat flux, and we gave that sum's delta function a Gaussian's standard deviation of 1.5 meV, which is four spacings of the lower half of the modes. The modes have Bose–Einstein statistics, and the structure is frozen at every temperature. Anharmonicity, the long free paths of sound waves, any electrons' heat and a film's interfaces are left out.", "known_error": "It usually reads low, and it failed its check on films. For about 55 bulk oxide glasses at room temperature, it gave a median 0.8 of the measured value, and 0.65 to 1.1 for eight in ten. About a quarter of those were measured as diffusivities, which we multiplied by our own heat capacities. For 19 oxide and nitride films the median was 0.8 too, but that range was 0.5 to 1.6, and it predicted the changes between one laboratory's films no better than assuming none. In–Zn and In–Ga–Zn oxides read 0.45 to 0.75, and no oxide of Hf or Zr could be checked. Other temperatures are nearly unchecked, and the cold values can be much lower still, as Si₃N₄'s was at 100 K.", "cautions": ["Some of these results are doubtful; see the notes after them."], "at_300_k_w_per_m_k": 0.957, "along_x_y_and_z_at_300_k_w_per_m_k": [0.96, 0.902, 1.01], "by_temperature_w_per_m_k": {"100 K": 0.467, "150 K": 0.657, "200 K": 0.79, "250 K": 0.886, "300 K": 0.957, "400 K": 1.05, "500 K": 1.12, "600 K": 1.16}, "notes_on_the_results": {"cautions": ["In this cell, some interpolated modes away from Γ are imaginary, and are left out."]}}, "dielectric_response": {"method": "Perturbation theory in r²SCAN+rVV10 by our DFT code, on a shifted 2×2×2 mesh, with the ions' part from the harmonic modes at Γ. One soft mode can dominate that part in a cell.", "known_error": "These weren't themselves checked against measurements. In 356 oxide cells both constants were a median 2% above those of a method in VASP, whose static constant erred by about 25% against measured oxides. That one was 1.6 to 1.8 times too high for five of nine films with much La or Zr, and only 0.4 to 0.6 of the four highest measured constants, those of Nb₂O₅, SrTa₂O₆, LaLuO₃ and a bismuth borate.", "electronic_dielectric_constant": 2.18, "static_dielectric_constant": 4.53, "mean_born_charges_e": {"Li": 1.04, "O": -1.62, "Si": 3.19}}, "run_times": ["r²SCAN+rVV10 relaxation, perturbation theory with a field and Allen–Feldman sums in our DFT code (99 atoms): 385 s on 16 vCPUs (AMD EPYC)."]}